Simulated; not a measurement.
{"step": "Si–Si + HF → Si–F + H–Si", "site": "a vacancy of O", "place": "1.1 Å into the amorphous SiO₂ from interface 2, the N face, (000-1), of GaN under SiO₂", "stack": "SiO₂ on the polar faces of GaN", "series": ["the reactions of one O vacancy (at O246, a vacancy of O) in a stack of SiO₂ on the polar faces of GaN, by the reagent"], "model": "The clean cell has 266 atoms and is 11.5 × 11.5 Å in the plane. It repeats 12 Å of GaN and 13 Å of amorphous SiO₂, with no vacuum. In the plane the GaN has r²SCAN's lattice constant (a = 3.184 Å). The film is one small, fully bonded network of about 2.3 g/cm³, which stands in for the glass. Interface 1 has 12 Ga–O bonds to the film. Interface 2 has seven N–Si and four N–Ga bonds to the film, with four Ga atoms in the film beside it. Both faces' bonding was chosen by counting electrons, to fill every bond and to offset the crystal's polarisation. The cell has one threefold Ga atom and three threefold O atoms. The cell is one of 48 networks that were annealed by switching bonds under a model of springs, with six H atoms on chosen sorts of site. The learned potential PET-MAD relaxed the lowest, and r²SCAN chose among eight for a low energy, a clean gap, a small field in the channel and a usual density. The cell was aged until 47 anneals and pushes with PET-MAD proposed nothing that r²SCAN put 0.01 eV lower. r²SCAN then relaxed its atoms and its period. A real interface has many local structures, and this is only one.", "method": "Plane-wave PAW DFT in our DFT code, with waves that fade out about a cutoff of 510 eV and end at 561, the one k-point (¼, ¼, ¼) and 0.01 eV of Gaussian smearing. A model of springs sketched routes for this step, with its possible partners and the sides from which they meet. A learned potential followed those, and proposed 2 routes. The meta-GGA r²SCAN took a single point at each one's top, and relaxed the ends of each, with all atoms free in a fixed lattice. It ran a climbing-image nudged elastic band of five inner images on 2 of them, and the one with about the lowest top is given, with a preference for the named bonds and for low ends. The screened hybrid HSE06 then relaxed that route's ends and band again. The values in the double range-separated hybrid HISS are single points on HSE06's structures. The values in r²SCAN+rVV10 and the GGA RPBE are single points on r²SCAN's structures. The periodic images of each stage's fitted dipole are removed by this study's own model of layered dielectrics. Every functional's start, top and end were solved with a search for lower electronic states. This is one step at one site of one model, and another mechanism can be lower. The energies have no vibrations, tunnelling or temperature.", "known_errors": "Against 10 measured activation energies of H₂'s reaction with dangling bonds and of the H's loss, with zero-point terms, HSE06 was 0.35 eV off on average (16% of their size). That missed our marks, but beat predicting no change between like cases. The others' mean misses were: HISS 0.36 eV (17%), r²SCAN 0.39 eV (18%). At the Si and Ge of a channel, its barriers counted from H₂ in the gas were on average 0.33 eV too low (21%), and its energies to free an H atom 0.48 eV too high (18%). Some of the measured barriers count from H₂ dissolved in the oxide, which could move that first error by 0.1 eV (6%) either way. Those are all in Si, SiGe, SiC or SiO₂, and no other material's, passivant's or step's energy was checked. In 162 cases drawn at random, a wider search from another seed found a top over 0.1 eV lower in r²SCAN for 11, by up to 1.05 eV (65% of its barrier). In 124 cases, VASP's r²SCAN barrier on the same structures differed by 0.01 eV on average (0.9%). A site alone was relaxed once from the clean stack's structure, with no search for lower forms. ", "notes": ["In HSE06 the path passes a well of at least 0.28 eV, so it is more than one step, and only one of its tops was climbed.", "In r²SCAN the path passes a well of at least 0.30 eV, so it is more than one step, and only one of its tops was climbed."], "conventions": "The reaction energy is the end's less the start's. Each is this route's own local minimum, with the reactants or the products side by side, and their lowest form can lie well under it. Atoms keep their numbers in the clean stack, but for added ones and the site's own H, which follow those, and z runs across the layers. Each near atom is given in one periodic image, so a bond may cross the cell's edge. An IAO charge is an atom's charge in our DFT code's intrinsic atomic orbitals.", "bonds_in_HSE06": {"broken": ["Si206–Si209", "F267–H268"], "formed": ["Si206–H268", "Si209–F267"]}, "barrier_eV": {"HSE06": 2.03, "HISS": 2.13, "r²SCAN": 1.87, "r²SCAN+rVV10": 1.85, "RPBE": 2.06}, "reverse_barrier_eV": {"HSE06": 1.88, "HISS": 2.12, "r²SCAN": 1.88, "r²SCAN+rVV10": 1.87, "RPBE": 1.56}, "reaction_energy_eV": {"HSE06": 0.15, "HISS": 0.01, "r²SCAN": -0.01, "r²SCAN+rVV10": -0.02, "RPBE": 0.51}, "eV over the neutral site alone and HF in the gas": {"start": {"HSE06": -0.3, "HISS": -0.32, "r²SCAN": -0.46, "r²SCAN+rVV10": -0.61, "RPBE": -0.12}, "top": {"HSE06": 1.73, "HISS": 1.81, "r²SCAN": 1.41, "r²SCAN+rVV10": 1.24, "RPBE": 1.94}, "end": {"HSE06": -0.15, "HISS": -0.31, "r²SCAN": -0.47, "r²SCAN+rVV10": -0.63, "RPBE": 0.38}}, "agreement_of_the_functionals": {"spread_of_the_barrier": "0.28 eV, or 14% of HSE06's barrier", "all_give_the_reaction_energy_one_sign": false}, "paths": {"HSE06": {"distance_along_it_angstrom": [0.0, 2.01, 4.43, 6.63, 8.68, 10.97, 12.55], "uncorrected_energy_eV": [0.0, 0.13, 0.35, 0.07, 0.22, 2.03, 0.14], "lengths_angstrom": {"Si206–Si209": [2.37, 2.38, 2.37, 2.37, 2.36, 2.74, 3.28], "Si206–H268": [5.33, 3.79, 2.67, 3.85, 2.71, 1.8, 1.42], "Si209–F267": [4.37, 3.86, 3.36, 3.41, 2.84, 1.91, 1.62], "F267–H268": [0.94, 0.94, 0.93, 0.93, 0.94, 1.15, 1.91]}}, "r²SCAN": {"distance_along_it_angstrom": [0.0, 1.65, 3.66, 6.45, 8.45, 10.58, 12.16], "uncorrected_energy_eV": [0.0, 0.07, 0.34, 0.04, 0.21, 1.86, -0.02], "lengths_angstrom": {"Si206–Si209": [2.38, 2.38, 2.39, 2.37, 2.36, 2.73, 3.27], "Si206–H268": [5.17, 3.9, 2.73, 3.87, 2.73, 1.81, 1.42], "Si209–F267": [4.22, 3.92, 3.47, 3.3, 2.78, 1.95, 1.62], "F267–H268": [0.94, 0.94, 0.94, 0.94, 0.95, 1.16, 1.92]}}}, "hydrogen's_vibrations_in_r²SCAN": {"moving_atoms_with_all_others_held": ["H268"], "harmonic_modes_per_cm": {"start": [528, 633, 3558], "top": ["876i", 857, 1628], "end": [819, 920, 2597]}, "zero_point_energy_to_add_eV": {"barrier": {"H": -0.138, "D": -0.098}, "reverse_barrier": {"H": -0.115, "D": -0.081}, "reaction_energy": {"H": -0.024, "D": -0.017}}}, "rates": {"about": "Estimates as (kT/h) exp(−barrier/kT), with any zero-point term above, and with no entropy or tunnelling. They are for atoms that already lie as at that end, so the supply of a reactant isn't in them. A barrier under 0.15 eV has none, nor has a path with no top between its ends, or an end that is held or that lies over a dip. The isotope ratio is from the harmonic partition functions of the modes above. An error of 0.1 eV is a factor of 18 at 125 °C, and of 6 at 400 °C.", "forward at 125 °C": {"log10_per_second": {"HSE06": -11.0, "HISS": -12.3, "r²SCAN": -9.0, "r²SCAN+rVV10": -8.8, "RPBE": -11.4}, "spread_in_decades": 3.5, "rate_over_that_with_D_for_every_moving_H": 3.9}, "forward at 400 °C": {"log10_per_second": {"HSE06": -1.0, "HISS": -1.8, "r²SCAN": 0.2, "r²SCAN+rVV10": 0.3, "RPBE": -1.2}, "spread_in_decades": 2.1, "rate_over_that_with_D_for_every_moving_H": 2.4}, "reverse at 125 °C": {"log10_per_second": {"HSE06": -9.4, "HISS": -12.5, "r²SCAN": -9.4, "r²SCAN+rVV10": -9.3, "RPBE": -5.4}, "spread_in_decades": 7.1, "rate_over_that_with_D_for_every_moving_H": 2.8}, "reverse at 400 °C": {"log10_per_second": {"HSE06": -0.1, "HISS": -1.9, "r²SCAN": -0.1, "r²SCAN+rVV10": 0.0, "RPBE": 2.3}, "spread_in_decades": 4.2, "rate_over_that_with_D_for_every_moving_H": 2.0}}, "electrons_in_HSE06": {"gap of GaN, eV": 3.21, "start": {"iao_charges": {"F267": -0.47, "H268": 0.48, "Si206": 1.25, "Si209": 1.32}, "localised orbitals over the valence edge of GaN": [{"eV": 0.46, "spin": "both", "filling": 1.0, "largest_shares": {"Si206": 0.2, "O170": 0.19, "Si209": 0.17, "O160": 0.09}}]}, "top": {"iao_charges": {"F267": -0.48, "H268": 0.24, "Si206": 1.25, "Si209": 1.52}, "localised orbitals over the valence edge of GaN": [{"eV": 0.45, "spin": "both", "filling": 1.0, "largest_shares": {"H268": 0.18, "Si206": 0.14, "F267": 0.14, "O160": 0.12}}]}, "end": {"iao_charges": {"F267": -0.53, "H268": -0.21, "Si206": 1.51, "Si209": 1.73}}}, "ends_in_HSE06": {"start": [{"atom": "F267", "bonds_angstrom": {"H268": 0.939}}, {"atom": "H268", "bonds_angstrom": {"F267": 0.939}}, {"atom": "Si206", "bonds_angstrom": {"O160": 1.574, "O251": 1.666, "N11": 1.799, "Si209": 2.373}, "bond_angles_degrees": [100.7, 103.5, 103.6, 106.7, 114.8, 125.2]}, {"atom": "Si209", "bonds_angstrom": {"O170": 1.587, "O162": 1.592, "N5": 1.819, "Si206": 2.373}, "bond_angles_degrees": [96.4, 99.6, 105.0, 112.2, 113.0, 129.8]}], "end": [{"atom": "F267", "bonds_angstrom": {"Si209": 1.615}}, {"atom": "H268", "bonds_angstrom": {"Si206": 1.422}}, {"atom": "Si206", "bonds_angstrom": {"H268": 1.422, "O160": 1.559, "O251": 1.636, "N11": 1.76}, "bond_angles_degrees": [96.5, 107.5, 107.8, 107.9, 114.9, 119.6]}, {"atom": "Si209", "bonds_angstrom": {"O170": 1.569, "O162": 1.599, "F267": 1.615, "N5": 1.855}, "bond_angles_degrees": [96.4, 98.8, 103.6, 109.1, 125.2, 125.3]}]}, "near_atoms_in_HSE06_angstrom": {"start": {"H268": [3.1, -3.03, -2.42], "F267": [2.43, -3.0, -1.76], "Si206": [1.27, 0.5, 1.12], "Si209": [-0.38, -1.21, 1.07], "O160": [1.11, 1.92, 0.47], "O249": [-1.24, 1.81, -0.6], "O170": [0.55, -2.33, 0.44], "O251": [2.61, -0.35, 0.64], "O162": [-1.85, -1.19, 0.45], "Si179": [-2.18, 1.84, 0.73], "N5": [-0.62, -1.45, 2.86], "N11": [1.54, 0.77, 2.88], "O164": [-3.5, 0.96, 0.58], "N6": [-1.59, 1.61, 2.53], "Ga169": [2.27, -2.82, 0.81], "Ga23": [1.15, -1.04, 3.55], "Ga161": [-3.58, -0.86, 0.91], "Ga21": [-1.99, -0.16, 3.41], "Ga24": [0.2, 2.11, 3.35], "Ga157": [1.18, 3.7, 0.76], "Si192": [4.15, 0.16, 0.9], "O255": [3.9, 1.74, 0.77], "O172": [4.07, -2.42, 0.64], "Ga18": [-1.09, -3.2, 3.53], "Ga27": [3.32, 1.32, 3.46], "O257": [4.23, -0.29, -2.6], "O171": [1.69, -4.61, 0.53], "H175": [-2.87, -3.83, 1.96], "Si177": [3.74, -0.94, -3.98], "O256": [3.96, -2.57, -3.89], "Si195": [4.43, -3.73, -4.98], "O230": [4.14, -5.1, -4.2]}, "top, those over 0.1 Å from the start": {"H268": [0.0, 0.0, 0.0], "F267": [-0.6, -0.59, -0.79], "Si209": [-0.56, -1.45, 0.92], "O160": [1.24, 1.96, 0.45], "O249": [-1.16, 2.03, -0.53], "O170": [0.61, -2.41, 0.48], "O162": [-2.06, -1.92, 0.7], "O164": [-3.27, 0.74, 0.48], "Ga169": [2.26, -2.92, 0.94], "Ga161": [-3.62, -1.01, 0.91], "O172": [4.0, -2.52, 0.59]}, "end, those over 0.1 Å from the start": {"H268": [0.29, -0.05, 1.1], "F267": [-1.06, -0.47, -0.18], "Si206": [1.51, 0.68, 1.14], "Si209": [-0.77, -1.66, 0.87], "O160": [1.3, 2.02, 0.38], "O249": [-1.18, 2.06, -0.54], "O162": [-2.21, -2.34, 0.78], "N5": [-0.67, -1.46, 2.71], "O164": [-3.28, 0.66, 0.53], "Ga169": [2.18, -2.87, 0.91], "Ga23": [1.09, -1.02, 3.45], "Ga161": [-3.61, -1.12, 0.91], "O172": [3.94, -2.57, 0.56], "O171": [1.56, -4.63, 0.56]}}, "other_routes_in_r²SCAN": ["Its top lies 0.02 eV under the given one's, and in it Si206–H268 also forms."], "run_times": ["r²SCAN relaxation in our DFT code (266 atoms): 59 s on 16 vCPUs (AMD EPYC).", "r²SCAN single point with a search for lower states in our DFT code, 5 runs (265 to 267 atoms): 145 to 563 s each on 16 vCPUs (AMD EPYC, Intel Xeon).", "sketches of the reaction's routes from a model of springs: 4 s on 2 vCPUs (AMD EPYC).", "searches for saddles and their ends with a learned potential, and not DFT (267 atoms): 54 s on one shared H100.", "r²SCAN single point in our DFT code, 2 runs (267 atoms): 49 to 69 s each on 16 vCPUs (AMD EPYC).", "r²SCAN relaxation of a reaction's end in our DFT code, 5 runs (265 to 267 atoms): 122 to 395 s each on 16 vCPUs (AMD EPYC, Intel Xeon).", "r²SCAN elastic band in our DFT code, 2 runs (267 atoms): 1,634 to 1,746 s each on 16 vCPUs (Intel Xeon).", "HSE06 relaxation in our DFT code (266 atoms): 371 s on 16 vCPUs (AMD EPYC).", "HSE06 single point with a search for lower states in our DFT code (266 atoms): 41 s on one H200.", "HSE06 relaxation of a reaction's end in our DFT code, 2 runs (267 atoms): 504 to 585 s each on 16 vCPUs (Intel Xeon 6975P-C).", "HSE06 elastic band in our DFT code (267 atoms): 2,892 s on 32 vCPUs (AMD EPYC).", "HSE06 single point with a search for lower states in our DFT code, 3 runs (267 atoms): 774 to 1,359 s each on 32 vCPUs (AMD EPYC, Intel Xeon).", "HSE06 relaxation of a reaction's end in our DFT code (265 atoms): 20 s on one H100.", "HSE06 single point with a search for lower states in our DFT code (265 atoms): 40 s on one H100.", "HISS single point with a search for lower states in our DFT code, 3 runs (267 atoms): 805 to 968 s each on 32 vCPUs (AMD EPYC, Intel Xeon).", "HISS single point with a search for lower states in our DFT code (266 atoms): 93 s on one H200.", "HISS single point with a search for lower states in our DFT code (265 atoms): 58 s on one H100.", "RPBE single point with a search for lower states in our DFT code, 5 runs (265 to 267 atoms): 106 to 282 s each on 16 vCPUs (AMD EPYC, AMD EPYC 9R45, Intel Xeon).", "r²SCAN+rVV10 single point with a search for lower states in our DFT code, 5 runs (265 to 267 atoms): 146 to 442 s each on 16 vCPUs (AMD EPYC, Intel Xeon).", "r²SCAN displacements of hydrogen in our DFT code, 3 runs (267 atoms): 253 to 483 s each on 16 vCPUs (AMD EPYC, AMD EPYC 9755, Intel Xeon)."]}